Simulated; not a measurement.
{"formula": "YScO3", "space_group": "P6_3cm", "property": "point defect", "of": {"defect": "interstitial H"}, "method": {"name": "r²SCAN supercell at one k-point, searched from several starting structures in PBEsol, corrected for its size, and set against HSE06's band edges", "program": "VASP 6.6.1, with our DFT code for the band edges and the permittivity, and pydefect 0.10.1 for the correction", "known_error": "Hydrogen's levels were 0.07 eV from measured ones on average in eight semiconductors, though in wide gaps it came out deep where a shallow state is also seen; formation energies were 0.5 eV off for Schottky and Frenkel pairs, nearly all in halides, and a like calculation of neutral oxygen vacancies was 0.8 eV off."}, "notes": ["Charges from +1 to −1 were calculated, in a supercell of 90 atoms whose images lie 10.7 Å apart. There, at one mean-value k-point, away from Γ, VASP relaxed eleven defect structures with PBEsol, and then, with r²SCAN, the best at each charge that the defect held. A relaxation stops, often at its first step in the second functional, once it is predicted to gain under 4 meV more in the first or 8 meV in the second, and that gain is counted. One that runs out of steps may have up to 50 meV left. The size correction (after Kumagai and Oba) uses a static permittivity of 13.2 to 19.0 by axis.", "Only its likeliest places were calculated, so a lower one may have been missed. Only the nearest neighbours are listed, so longer bonds may be left out. HSE06 often makes so wide a gap too narrow, by a few tenths of an eV or, in the widest, by over 2 eV, so levels may lie further from one edge or both than is given, and one just inside the true gap may be missed. The edges' error also passes into the formation energies of charged states, and of those with a shallow or localised carrier.", "The remaining notes are on the crystal's structure and ground state.", "The gap in r²SCAN is typically 20 to 30% too narrow, by our tests."], "caution": "Some of these results are doubtful; see the notes after them.", "values": {"host_band_gap_eV": 4.88, "stable_charges": [1, -1], "further_charges_may_be_stable": true, "transition_levels": [{"charges": "+1/-1", "above_valence_band_eV": 3.08, "below_conduction_band_eV": 1.79}], "formation_energy_with_fermi_level_at_valence_band_top_eV": {"+1": -1.71, "-1": 4.45}, "formation_energy_with_fermi_level_in_mid_gap_eV": 0.73, "growth_for_these_energies": {"favours_the_defect": "most", "chemical_potentials_from_elements_at_0_K_eV": {"H": -0.71}, "in_equilibrium_with": ["H₂ gas at 1000 K and 1 bar"]}}, "structure": {"cell": {"a": 6.168, "c": 12.178}, "sites": [["Y", "2a", 0, 0, 0], ["Y", "4b", "1/3", "2/3", 0.0382], ["Sc", "6c", 0.3337, 0, 0.2726], ["O", "2a", 0, 0, 0.2979], ["O", "4b", "1/3", "2/3", 0.2532], ["O", "6c", 0.3081, 0, 0.105], ["O", "6c", 0.3588, 0, 0.4392]], "relaxed_in": "r²SCAN", "starting_structure": "a calculated one from the Materials Project"}, "ground_state": {"method": "r²SCAN", "program": "our DFT code", "energy_above_hull_meV_per_atom": 24, "magnetic_order": "none"}, "notes_on_the_results": {"notes": ["Aligned by the mean electrostatic potential, HSE06's valence-band top lies 0.72 eV below r²SCAN's, and its conduction-band bottom 0.50 eV above r²SCAN's, whose gap is 3.66 eV with the supercell's settings. Unless it is said below, a deep level stays put while those edges move, so its depth changes by that edge's shift.", "The level (+1/−1) is where those two charges cross, but the charge 0 may be stable between them, since the search for a trapped electron found only one that has at most a quarter of its orbital on any one atom, and whose depth this method can't give. Such a carrier can still be a small polaron that one atom shares with its neighbours. By r²SCAN or r²SCAN+rVV10, with the self-interaction taken out, most that we examined had over two thirds of their orbital on seven atoms. The charge of −1 may not be stable at all, since the state at a charge of 0 may lie lower.", "At a charge of +1, it has 1 O at 0.97 Å. At a charge of −1, it has 3 Sc at 1.94 Å and 3 O at 2.22 to 2.26 Å.", "These further numbers aren't settled. A state at a charge of 0 isn't counted, since a carrier might trap itself more deeply. If it is counted, then by r²SCAN's own states, at +1, 0 and −1, the metastable (+1/0) lies 0.27 eV below the conduction-band bottom. At a charge of 0 the search for a trapped electron found one that is bound by 0.66 eV, but only 21% of it lies on its leading atom. The distortion that traps the electron costs 1.06 eV, so that its light would peak at 3.15 eV.", "H₂ is taken as no richer than at 1000 K and 1 bar, and all else is at 0 K. Steam and hydrogen's other gaseous compounds are counted only as solids at 0 K, so in a crystal that hydrogen reduces easily the true formation energy is higher. With the Fermi level less than 1.71 eV above the valence-band top, or less than 0.42 eV below the conduction-band bottom, its energy is below zero, so it would form until it had pushed the Fermi level back.", "The remaining notes are on the crystal's structure and ground state.", "Another structure of this formula, one from the Materials Project in space group Pnma, lies 9 meV per atom below the crystal."]}, "run_times": {"this_property": ["Our DFT code, r²SCAN single point (30 atoms, 32 k-points): 16 s on 4 vCPUs (AMD EPYC).", "Our DFT code, HSE06 single point with band energies (30 atoms, 18 k-points, bands at 1 k-point): 80 s on 16 vCPUs (AMD EPYC).", "Our DFT code, r²SCAN single point with band energies (30 atoms, 75 k-points, bands at 4 k-points): 20 s on 4 vCPUs (AMD EPYC).", "Our DFT code, r²SCAN DFPT Γ-point phonons, permittivity and Born charges with their ground state (30 atoms, 32 k-points, further k-points of its own for the field's response): 98 s on 16 vCPUs (AMD EPYC).", "pydefect, finite-size charge corrections, 15 runs: 2 to 3 s each on 4 vCPUs (AMD EPYC), summing to 40 s.", "Its runs, timed or not, include those on the perfect crystal, and any on an element, but not those behind its hull of competing phases."]}}